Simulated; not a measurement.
{"formula": "Na(CH4ON2)Cl·H2O", "space_group": "C2", "property": "second-order optical susceptibility", "method": {"name": "r²SCAN perturbation theory to third order, for the electrons at low frequency with the ions held, on the structure from r²SCAN+rVV10", "program": "The DFT code, with our own scripts for the figures over directions", "known_error": "In our tests on 17 crystals with gaps over 1.5 eV in r²SCAN, a main entry was typically 15% from the one measured with infrared light and at worst 3 times it, in NaNO₂, and small entries were far rougher."}, "notes": ["The response has local fields but no excitons, and keeps r²SCAN's own gap, which is about 5.6 eV on its k-mesh, though a mesh can miss the band edges.", "d is half of χ⁽²⁾, in Voigt's notation with x along a, y along b and z normal to both. Symmetry, and Kleinman's at low frequency, gives the entries that aren't listed, and all change sign in the inverted crystal.", "A powder's d is Kurtz and Perry's root mean square over orientations, which ignores phase matching. The largest d is a size, without its sign.", "Miller's ratio is the powder's d over the cube of the mean linear susceptibility.", "The groups that contain hydrogen are held in one orientation here. In a real crystal such groups often turn or are disordered, which can average their share of the effect away.", "The remaining notes are on the crystal's structure and ground state.", "The gap in r²SCAN+rVV10 is typically 20 to 30% too narrow, by our tests."], "structure": {"cell": {"a": 18.275, "b": 5.074, "c": 6.353, "beta": 109.27}, "sites": [["Na", "4c", 0, 0, 0.2379], ["C", "4c", 0.1622, 0.7943, 0.1704], ["O", "2a", 0, 0.3517, 0], ["O", "2b", 0, 0.6836, 0.5], ["O", "4c", 0.0895, 0.8001, 0.0839], ["N", "4c", 0.1976, 0.6233, 0.3338], ["N", "4c", 0.2073, 0.963, 0.105], ["H", "4c", 0.0433, 0.4763, 0.0413], ["H", "4c", 0.0441, 0.563, 0.5461], ["H", "4c", 0.165, 0.4971, 0.389], ["H", "4c", 0.1823, 0.0683, 0.9642], ["H", "4c", 0.2559, 0.6006, 0.3861], ["H", "4c", 0.2343, 0.4527, 0.8289], ["Cl", "4c", 0.117, 0.2161, 0.6066]], "relaxed_in": "r²SCAN+rVV10", "starting_structure": "a measured one from the Crystallography Open Database"}, "values": {"powder_d_pm_per_V": 0.36, "largest_d_with_pump_and_harmonic_polarised_alike_pm_per_V": 0.57, "light_polarised_for_that_d": "at θ = 43° from z and φ = 66° from x", "d_pm_per_V": {"d23": -0.35, "d14": -0.27, "d16": 0.26, "d22": -0.2}, "refractive_indices_for_light_polarised": {"at θ = 24° from z and φ = 180° from x": 1.488, "along b": 1.504, "at θ = 66° from z and φ = 0° from x": 1.568}, "miller_ratio_pm_per_V": 0.16}, "ground_state": {"method": "r²SCAN+rVV10", "program": "dft", "energy_above_hull_meV_per_atom": 20, "magnetic_order": "none"}, "notes_on_the_results": {"notes": ["The remaining notes are on the crystal's structure and ground state.", "Its volume ends 6% smaller than in the measured structure from which it began. The calculation leaves out thermal and zero-point expansion."]}, "run_times": {"this_property": ["r²SCAN DFPT Raman tensors and χ⁽²⁾ with their ground state (26 atoms, 3×3×3 k-mesh, 100-point k-mesh for the density and further k-points of its own for the field's response): 50 s on 16 vCPUs (AMD EPYC)."]}}